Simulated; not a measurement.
{"formula": "GaP", "space_group": "F-43m", "property": "point defect", "of": {"defect": "C on P's site"}, "method": {"name": "HSE06 supercell at one k-point, with the atoms relaxed from where r²SCAN left them after a search in PBEsol, and corrected for its size, with r²SCAN's changes of energy in a larger supercell of 128 atoms", "program": "VASP 6.6.1, with our DFT code for the band gap and the permittivities, and pydefect 0.10.1 for the correction", "known_error": "Only two deep acceptors' levels were checked, which were 0.06 and 0.13 eV deeper than measured; those tests had no larger supercell and no relaxation in the hybrid."}, "notes": ["Charges from +1 to −1 were calculated, in a supercell of 54 atoms whose images lie 11.6 Å apart. There, at one mean-value k-point, away from Γ, VASP relaxed eight defect structures with PBEsol, and then, with r²SCAN, the best at each charge that the defect held. A relaxation stops, often at its first step in the second functional, once it is predicted to gain under 4 meV more in the first or 8 meV in the second, and that gain is counted. One that runs out of steps may have up to 50 meV left. The size correction (after Kumagai and Oba) uses a static permittivity of 11.4.", "Only the nearest neighbours are listed, so longer bonds may be left out.", "A shallow level's depth isn't the hybrid's own, since the model takes its mass and permittivity from the study in r²SCAN.", "The remaining notes are on the crystal's structure and ground state.", "The gap in r²SCAN is typically 20 to 30% too narrow, by our tests."], "caution": "Some of these results are doubtful; see the notes after them.", "values": {"host_band_gap_eV": 2.27, "stable_charges": [0, -1], "transition_levels": [{"charges": "0/-1", "above_valence_band_eV": 0.06, "below_conduction_band_eV": 2.21, "kind": "shallow acceptor"}]}, "measured": ["Measured on GaP (F-43m): defect level above the valence band 54 meV (for C, acceptor, P site).", "Measured on GaP (zincblende, F-43m): defect level above the valence band 0.0543 eV (for C, shallow acceptor, P site).", "Measured on GaP (zincblende, F-43m): defect level above the valence band 0.0543 eV (for C, acceptor, P site).", "Measured on GaP (F-43m): defect level above the valence band 54 meV (for C, acceptor, P site, low temperature)."], "structure": {"cell": {"a": 5.452}, "sites": [["Ga", "4a", 0, 0, 0], ["P", "4c", 0.25, 0.25, 0.25]], "relaxed_in": "r²SCAN", "starting_structure": "a measured one from the Crystallography Open Database"}, "ground_state": {"method": "r²SCAN", "program": "our DFT code", "energy_above_hull_meV_per_atom": 0, "magnetic_order": "none"}, "notes_on_the_results": {"notes": ["VASP then relaxed the perfect cell and four of the defect's structures in HSE06, on the same lattice. The perfect cell's atoms hardly moved. The valence-band top is the perfect cell's highest level, moved by r²SCAN's step from its k-point to the true top, and the gap of 2.3 eV is HSE06's by our DFT code.", "With r²SCAN, VASP also relaxed the states that are stable or nearly so in a larger supercell, of 128 atoms whose images lie 15.4 Å apart, and corrected them likewise. That changed their energies by −0.08 eV at −1. HSE06 wasn't run in that cell, and its energies at those charges are given the same changes.", "As the Fermi level rises through the gap, the defect's charge goes from 0 to −1. (0/−1) is shallow: no deeper state of its hole was found, and a hydrogen-like model with a calculated band mass of 0.56 free-electron masses binds it by roughly 0.059 eV. No positive state was found to be stable in the gap.", "Counting from the valence-band top, the study from r²SCAN's energies, in the same gap, has (0/−1) shallow, about 0.059 eV from the valence-band top by a hydrogen-like model.", "At a charge of −1, it has 4 Ga at 2.05 Å, where P had 4 Ga at 2.36 Å.", "The defect's own relaxation in HSE06 gained 0.05 eV at +1, 0.04 eV at 0 and 0.01 eV at −1.", "These further numbers aren't settled. Another state at a charge of 0 isn't counted, since some of the charge is in a band. If it is counted, then by HSE06's own states, at +1, 0 and −1, (0/−1) lies 0.15 eV above the valence-band top. The energy of so spread a hole depends on the cell. At its one k-point, the perfect crystal's highest filled level lies 0.11 eV below the valence-band top, and the hole gains up to 0.12 eV by exchange with itself."]}, "run_times": {"this_property": ["Our DFT code, r²SCAN single point (2 atoms, 6×6×6 k-mesh): 5 s on 4 vCPUs (Intel Xeon).", "Our DFT code, HSE06 single point with band energies (2 atoms, 6×6×6 k-mesh, bands at 2 k-points): 8 s on 16 vCPUs (AMD EPYC).", "Our DFT code, r²SCAN single point with band energies (2 atoms, 432 k-points, bands at 4 k-points): 2 s on 4 vCPUs (AMD EPYC 9R45).", "Our DFT code, r²SCAN DFPT Γ-point phonons, permittivity and Born charges with their ground state (2 atoms, 7×7×7 k-mesh, 12×12×12 k-mesh for the density and further k-points of its own for the field's response): 9 s on 4 vCPUs (Intel Xeon 6975P-C).", "pydefect, finite-size charge corrections, 10 runs: 2 to 3 s each on 4 vCPUs (AMD EPYC), summing to 22 s.", "Its runs, timed or not, include those on the perfect crystal, and the semilocal search for the defect's structures."]}}